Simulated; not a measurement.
{"formula": "Cd2GeSiP4", "space_group": "I-4", "property": "point defect", "of": {"defect": "In on Cd's site", "site": ["Cd", "2a", 0, 0, 0]}, "method": {"name": "HSE06 supercell at one k-point, with the atoms held where r²SCAN left them after a search in PBEsol, and corrected for its size", "program": "VASP 6.6.1, with our DFT code for the band gap and the permittivities, and pydefect 0.10.1 for the correction", "known_error": "Twenty donors' levels were 0.13 eV from measured ones on average, but the eight deeper than 0.1 eV were 0.3 off and the worst 1.2."}, "notes": ["Only the nearest neighbours are listed, so longer bonds may be left out.", "A shallow level's depth isn't the hybrid's own, since the model takes its mass and permittivity from the study in r²SCAN.", "The remaining notes are on the crystal's structure and ground state.", "The gap in r²SCAN is typically 20 to 30% too narrow, by our tests."], "structure": {"cell": {"a": 5.728, "c": 10.65}, "sites": [["Cd", "2a", 0, 0, 0], ["Cd", "2c", 0, 0.5, 0.25], ["Ge", "2b", 0, 0, 0.5], ["Si", "2d", 0, 0.5, 0.75], ["P", "8g", 0.2101, 0.2561, 0.628]], "relaxed_in": "r²SCAN", "starting_structure": "a calculated one from the Open Quantum Materials Database"}, "values": {"host_band_gap_eV": 2.08, "stable_charges": [1, 0], "transition_levels": [{"charges": "+1/0", "above_valence_band_eV": 2.05, "below_conduction_band_eV": 0.03, "kind": "shallow donor"}]}, "ground_state": {"method": "r²SCAN", "program": "our DFT code", "energy_above_hull_meV_per_atom": 0, "magnetic_order": "none"}, "notes_on_the_results": {"notes": ["Charges from +1 to −3 were calculated, in a supercell of 48 atoms whose images lie 10.5 Å apart. There, at one mean-value k-point, away from Γ, VASP relaxed 22 defect structures with PBEsol, and then, with r²SCAN, the best at each charge that the defect held. A relaxation stops, often at its first step in the second functional, once it is predicted to gain under 4 meV more in the first or 8 meV in the second, and that gain is counted. One that runs out of steps may have up to 50 meV left. The size correction (after Kumagai and Oba) uses a static permittivity of 12.5 to 12.8 by axis. Of two sites it is on the one that is lowest at a charge of +1, by 0.02 eV in PBEsol. Its other charges were started only there, and on another site its levels may differ.", "VASP then ran HSE06 on two of the defect's structures and on the perfect cell, with the atoms held. Those are the states that were stable in r²SCAN or might become so, and the hybrid hasn't tested any other charge. The valence-band top is the perfect cell's highest level, moved by r²SCAN's step from its k-point to the true top, and the gap of 2.1 eV is HSE06's by our DFT code.", "As the Fermi level rises through the gap, the defect's charge goes from +1 to 0. (+1/0) is shallow: no deeper state of its electron was found, and a hydrogen-like model with a calculated band mass of 0.34 free-electron masses binds it by roughly 0.029 eV. No negative state was found to be stable in the gap.", "Counting from the valence-band top, the study from r²SCAN's energies, in the same gap, has (+1/0) shallow, about 0.029 eV from the conduction-band bottom by a hydrogen-like model.", "At a charge of +1, it has 4 P at 2.55 Å, where Cd had 4 P at 2.56 Å."]}, "run_times": {"this_property": ["Our DFT code, r²SCAN single point (8 atoms, 4×4×4 k-mesh): 10 s on 4 vCPUs (AMD EPYC).", "Our DFT code, HSE06 single point with band energies (8 atoms, 4×4×4 k-mesh, bands at 1 k-point): 28 s on 16 vCPUs (AMD EPYC).", "Our DFT code, r²SCAN single point with band energies (8 atoms, 5×5×5 k-mesh, bands at 4 k-points): 7 s on 4 vCPUs (AMD EPYC).", "Our DFT code, r²SCAN DFPT Γ-point phonons, permittivity and Born charges with their ground state (8 atoms, 5×5×5 k-mesh, further k-points of its own for the field's response): 30 s on 16 vCPUs (AMD EPYC).", "pydefect, finite-size charge corrections, 25 runs: 2 to 3 s each on 4 vCPUs, summing to 58 s.", "Its runs, timed or not, include those on the perfect crystal, and the semilocal search for the defect's structures."]}}